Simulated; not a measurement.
{"formula": "PuSn2Sb", "space_group": "P4/mmm", "property": "magnetic ground state among collinear orders", "method": {"name": "r²SCAN+rVV10", "program": "dft", "known_error": "On compounds of Ce, Yb and the actinides in our tests, it told rightly whether a magnet has a net moment or is an antiferromagnet in 29 of 41, and gave moments to 30 of 43 that have no magnetic order."}, "notes": ["The moments are spins alone, and a site's is that within a sphere whose radius is about 0.4 of its atom's shortest bond.", "The values with spin–orbit coupling rest on a further run, with no atom moved and the spins started along c. All the others leave it out. A small change in an actinide's spin doesn't show that the coupling matters little.", "A partly filled 5f shell has several states in r²SCAN, and a calculation can end in one that is up to 0.1 eV per atom above the lowest, with another gap and another ranking of the magnetic orders. In our tests, r²SCAN's volumes for metals with moments on plutonium ran from 6% too small to 10% too large.", "The moments on plutonium are the spins alone, without the orbital moment, which opposes the spin and is usually as large or larger. The real moments on plutonium, and their order, may be quite different, and in many such metals they vanish. With five 5f electrons plutonium's real moment is about 1 μB at most, and with six it is zero, so a larger spin here doesn't mean a larger real moment.", "The fillings of the 5f orbitals in these states weren't compared, so some of the difference between them may not be a coupling of the spins.", "DFT can miss strong correlation in the 5f bands of plutonium, so the real states at the Fermi level may be quite different.", "r²SCAN+rVV10 can give a metal moments that are too large, or that the real one lacks, and can choose the wrong order."], "caution": "Some of these results are doubtful; see the notes after them.", "values": {"magnetic_order": "antiferromagnetic", "kind_of_order_is_decided_in_this_method": true, "net_moment_μB_per_formula_unit": 0.0, "site_moments_μB": {"Pu": [5.21, -5.21]}, "with_spin_orbit": {"sizes_of_spin_moments_μB": {"Pu": 4.97}}, "without_it_on_the_same_k_points": {"sizes_of_spin_moments_μB": {"Pu": 5.21}}, "list_of_orders": [{"order": "the ground state's order (spins opposed in half of the Pu–Pu pairs at 4.55 Å and none at 4.92 Å)", "energy_meV_per_magnetic_atom": -111}, {"order": "spins opposed in none of the Pu–Pu pairs at 4.55 Å and all at 4.92 Å", "energy_meV_per_magnetic_atom": -80}, {"order": "spins opposed in all of the Pu–Pu pairs at 4.55 Å and none at 4.92 Å", "energy_meV_per_magnetic_atom": -72}, {"order": "spins opposed in half of the Pu–Pu pairs at 4.55 Å and all at 4.92 Å", "energy_meV_per_magnetic_atom": -26}, {"order": "parallel spins", "energy_meV_per_magnetic_atom": 0}]}, "structure": {"cell": {"a": 4.563, "c": 4.873}, "sites": [["Pu", "1a", 0, 0, 0], ["Sn", "2e", 0, 0.5, 0.5], ["Sb", "1c", 0.5, 0.5, 0]], "relaxed_in": "r²SCAN+rVV10", "starting_structure": "a calculated one from the Alexandria database"}, "ground_state": {"method": "r²SCAN+rVV10", "program": "dft", "energy_above_hull_meV_per_atom": 11}, "notes_on_the_results": {"notes": ["By their coarse meshes of k-points, the list's energies can be several meV off.", "Spins are opposed in half of the Pu–Pu pairs at 4.56 Å and in none at 4.87 Å. The spins form alternating (100) layers, 4.6 Å apart.", "This is the lowest state found from six collinear starts. The list's distances and energies, per Pu, are from rougher runs with fewer k-points, on the structure relaxed from parallel spins. With the two compared states relaxed and with the full k-points, this state lies 108 meV per Pu below parallel spins. The list leaves out further states, from +7.1 up.", "In its magnetic order, a distortion strains the crystal by up to 0.9%, which is averaged out in the structure that is given.", "Spin–orbit coupling takes the ground state's density of states at the Fermi level from 0.68 to 0.88 per eV per atom. So large a change may come from a sharp peak, and is then unreliable."]}}